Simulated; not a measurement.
{"material": "amorphous SiO₂/largely crystalline HfO₂ with an oxide layer of 50% Ge and 50% Lu", "family": "dipole layers between amorphous silica and largely crystalline hafnia", "design": {"dopant": "Ge", "codopant": "Lu", "share": 50}, "added_cations_1e14_per_cm2": {"Ge": 3.63, "Lu": 3.63}, "method": "Learned potentials made this structure. NEP89 quenched the two films, and PET-MAD relaxed them, and then, with every mass set to 25 u, melted the middle of the stack at 5000 K, held it at 3200 K for 4.5 ps, cooled it to 1400 K in 9 ps and then to 100 K, and relaxed it. r²SCAN at 500 eV (PAW, Γ point, dipole correction) then relaxed it for up to 12 steps, towards 0.12 eV/Å. Atoms tagged 0 stayed where the potentials put them, and those tagged 2 moved as one body. The undoped stacks' and crystalline oxides' values were calculated beforehand in the DFT code, with the same PAW files. A threshold shift is the vacuum step of a blank, which is the same stack with a layer of HfO₂, less this stack's.", "check_against_measurements": "This method missed its check: for six elements, differences between mean shifts were 0.32 V off, where 0.25 was allowed and predicting no change gives 0.44. That supports a large change's direction, and not its size. The other quantities are unchecked. No measured shift was compared for Ge. No measured shift was compared for Lu.", "limits": "There is no silicon channel, gate metal or fixed charge, and the layer was put at the interface by hand. The potentials have no explicit long-range electrostatics. PET-MAD's energies favour large dipoles more than r²SCAN's do, so it probably exaggerates differences between layers. The slab's free faces can set its gap. The melt's height is fixed by an assumed volume for each oxide, which the added thickness mostly repeats.", "note": "This is one small glass. Its step scatters from glass to glass by 0.6 to 1.2 V, depending on the layer, so only the mean of many is a prediction. A state's shares are as the DFT code divides it among the atoms, and another division would give other shares.", "zero_of_the_shifts": "The blank only adds HfO₂ to HfO₂, which should shift nothing, yet its vacuum step lies 0.26 ± 0.05 V from that of the stack with no layer, for an unknown cause. So the zero of these shifts is unsure by about that much, and those from the blank were mostly more negative than the measured ones. This layer's mean shift is negative from the blank and positive from the stack with no layer, so the calculation doesn't show which way it moves a threshold.", "threshold_shift_of_all_cells_V": {"mean": -0.124, "standard_error": 0.075, "cells": 124, "mean_from_the_stack_with_no_layer": 0.142}, "r2SCAN": {"vacuum_step_hafnia_less_silica_eV": -1.555, "slab_gap_eV": 4.214, "highest_filled_state_shares": {"O": 0.94, "Si": 0.0, "Hf": 0.03, "Ge": 0.0, "Lu": 0.02}, "lowest_empty_state_shares": {"O": 0.41, "Si": 0.0, "Hf": 0.58, "Ge": 0.0, "Lu": 0.0}, "threshold_shift_V": 0.464, "largest_force_left_eV_per_angstrom": 0.103, "dopants": {"Ge": {"effective_coordination_number": 4.17, "oxygen_bond_angstrom": 1.783, "share_of_its_oxygens_on_Si": 0.13, "share_of_its_oxygens_on_Hf": 0.6}, "Lu": {"effective_coordination_number": 5.28, "oxygen_bond_angstrom": 2.22, "share_of_its_oxygens_on_Si": 0.32, "share_of_its_oxygens_on_Hf": 0.64}}, "Si_O_Si_bridges": 44, "oxygens_on_one_Si": 8, "O_O_bonds": 0}, "structure_from_the_learned_potentials": {"cell_angstrom": [10.5, 10.5, 29.0], "elements": "O O O Si O O Si Si O O O O O O Si O O Si Si O O O Si O O Si Si Si Si O O O Si Si O O O O O O O O O Si O Si O O O O O O Si Si Si O Si O Si O Si O O Si O Si Si O O O O O O O Hf Hf O O O Hf O O O Hf O Hf Hf O O O O Hf O Hf O O Hf O Hf O Hf O O Hf O Hf O O O O O O Hf O O O O Hf Hf Hf O O O O O Hf O Hf O O O Hf Hf Hf O O Hf O Hf O O O O O Ge O O O Ge O Lu O Lu O Lu O O O O Lu O O O Ge Ge O", "tags": "0101010001001100011110011111000000101000011100110011001110000000111100112121111221111222211111112111122221221222211122112221111212112112212211211111111111111111111111", "positions_angstrom": [[1.491, 1.993, 8.712], [2.432, 4.256, 10.071], [9.067, 2.102, 5.206], [4.701, 9.044, 11.74], [9.126, 8.83, 7.364], [0.768, 5.077, 11.718], [10.117, 4.784, 8.088], [3.852, 3.66, 6.375], [1.049, 8.034, 7.431], [4.444, 8.655, 10.2], [8.272, 7.332, 5.364], [5.706, 0.946, 7.933], [7.405, 2.184, 9.641], [0.305, 10.18, 8.697], [5.2, 6.271, 6.99], [8.322, 10.027, 5.169], [3.523, 3.583, 7.935], [0.664, 0.928, 9.597], [2.182, 2.258, 16.106], [1.262, 3.607, 16.114], [8.592, 8.895, 11.688], [2.605, 4.09, 5.463], [10.39, 8.672, 8.366], [2.402, 1.902, 12.845], [8.926, 6.261, 11.465], [8.524, 2.182, 10.839], [7.547, 10.054, 11.303], [9.729, 4.884, 11.19], [1.323, 4.971, 5.837], [8.034, 4.657, 5.56], [4.728, 7.453, 5.984], [4.507, 6.543, 8.437], [7.152, 0.854, 8.684], [3.943, 8.838, 6.28], [2.487, 6.921, 9.998], [4.949, 4.838, 6.285], [9.993, 4.689, 9.629], [9.481, 3.463, 7.384], [6.614, 1.457, 5.487], [8.233, 0.871, 7.465], [0.058, 4.29, 5.098], [7.373, 10.093, 9.673], [3.43, 2.741, 15.208], [3.661, 7.753, 9.109], [1.112, 4.947, 7.466], [1.286, 8.006, 5.818], [9.898, 1.698, 10.175], [1.552, 0.387, 10.838], [4.82, 10.1, 5.853], [6.773, 6.34, 7.251], [8.836, 3.587, 11.614], [10.1, 7.882, 9.745], [9.26, 3.594, 5.767], [5.319, 1.043, 6.343], [2.765, 2.942, 9.208], [4.7, 7.705, 12.609], [2.844, 1.114, 11.509], [9.29, 6.03, 7.448], [9.034, 8.709, 5.739], [0.013, 8.662, 5.09], [8.076, 6.075, 6.367], [2.578, 8.879, 5.43], [1.52, 6.485, 5.34], [8.101, 0.973, 5.842], [6.125, 9.753, 11.953], [2.233, 5.58, 10.968], [9.639, 7.731, 11.305], [0.404, 7.757, 12.295], [3.565, 8.89, 7.859], [4.25, 2.17, 5.947], [3.63, 10.264, 12.156], [8.053, 1.002, 11.859], [6.937, 5.575, 23.204], [10.041, 4.168, 19.018], [4.225, 5.812, 23.304], [4.531, 9.075, 19.616], [5.219, 2.13, 17.382], [7.848, 2.545, 17.579], [0.18, 1.991, 18.295], [4.342, 1.909, 23.343], [8.249, 0.46, 23.346], [2.628, 2.029, 17.683], [7.81, 4.172, 20.17], [9.31, 9.196, 19.526], [8.346, 0.242, 18.731], [7.007, 7.502, 22.517], [1.443, 3.768, 21.734], [5.304, 7.525, 23.736], [0.023, 3.692, 23.323], [0.435, 9.409, 14.383], [8.321, 0.781, 15.697], [1.388, 3.859, 18.23], [7.905, 7.738, 19.2], [1.436, 0.417, 18.424], [8.239, 1.554, 20.99], [4.005, 5.228, 14.661], [9.6, 9.282, 23.139], [2.694, 6.823, 19.932], [4.284, 5.452, 19.293], [5.677, 5.466, 17.445], [8.9, 2.451, 19.245], [8.066, 8.26, 23.91], [8.352, 6.385, 21.372], [9.215, 5.312, 22.897], [5.732, 2.158, 21.91], [4.28, 2.134, 19.117], [2.756, 2.318, 22.261], [4.936, 5.599, 21.489], [0.954, 5.791, 14.379], [2.371, 5.224, 22.74], [3.02, 0.201, 23.503], [8.524, 9.215, 21.428], [6.427, 4.08, 21.755], [5.326, 7.228, 19.269], [2.813, 9.331, 18.542], [2.405, 4.066, 19.971], [10.298, 6.972, 23.383], [4.215, 9.138, 22.973], [6.816, 7.212, 17.612], [9.522, 9.484, 15.911], [4.672, 3.859, 23.818], [5.533, 0.219, 23.463], [8.06, 3.499, 22.802], [8.45, 5.96, 17.533], [0.008, 7.455, 19.745], [9.065, 5.855, 19.547], [0.918, 5.807, 17.658], [9.427, 2.004, 22.68], [3.114, 5.575, 12.318], [0.248, 0.554, 23.29], [2.52, 7.962, 14.113], [4.945, 3.936, 16.242], [6.869, 0.319, 21.837], [1.633, 7.544, 18.384], [2.957, 7.429, 16.865], [2.918, 7.552, 23.199], [1.729, 0.422, 21.77], [5.167, 3.717, 19.916], [1.335, 7.029, 21.992], [5.84, 8.973, 21.57], [0.295, 2.149, 21.183], [0.107, 5.36, 21.322], [0.877, 8.998, 22.106], [2.66, 1.129, 19.94], [4.141, 8.595, 16.327], [3.8, 10.102, 15.587], [9.785, 7.491, 15.249], [0.154, 9.253, 17.609], [8.081, 2.595, 15.792], [7.795, 8.794, 16.615], [6.735, 0.39, 17.369], [5.459, 0.428, 19.561], [2.328, 10.363, 14.166], [5.113, 7.586, 15.243], [10.014, 5.418, 16.008], [1.372, 0.905, 15.822], [5.382, 9.052, 17.563], [0.455, 10.293, 20.047], [3.562, 1.966, 10.308], [2.28, 4.194, 13.793], [6.506, 3.181, 15.282], [9.245, 3.659, 15.183], [3.468, 4.364, 17.761], [3.988, 6.881, 13.99], [0.703, 7.556, 14.05], [3.336, 9.471, 21.213]]}, "structure_after_r2SCAN": {"cell_angstrom": [10.5, 10.5, 29.0], "elements": "O O O Si O O Si Si O O O O O O Si O O Si Si O O O Si O O Si Si Si Si O O O Si Si O O O O O O O O O Si O Si O O O O O O Si Si Si O Si O Si O Si O O Si O Si Si O O O O O O O Hf Hf O O O Hf O O O Hf O Hf Hf O O O O Hf O Hf O O Hf O Hf O Hf O O Hf O Hf O O O O O O Hf O O O O Hf Hf Hf O O O O O Hf O Hf O O O Hf Hf Hf O O Hf O Hf O O O O O Ge O O O Ge O Lu O Lu O Lu O O O O Lu O O O Ge Ge O", "tags": "0101010001001100011110011111000000101000011100110011001110000000111100112121111221111222211111112111122221221222211122112221111212112112212211211111111111111111111111", "positions_angstrom": [[1.491, 1.993, 8.712], [2.224, 4.266, 9.941], [9.067, 2.102, 5.206], [4.639, 9.175, 11.769], [9.126, 8.83, 7.364], [0.784, 5.19, 11.738], [10.117, 4.784, 8.088], [3.852, 3.66, 6.375], [1.049, 8.034, 7.431], [4.358, 8.628, 10.277], [8.272, 7.332, 5.364], [5.706, 0.946, 7.933], [7.382, 2.198, 9.632], [0.326, 10.166, 8.741], [5.2, 6.271, 6.99], [8.322, 10.027, 5.169], [3.523, 3.583, 7.935], [0.652, 0.953, 9.602], [2.149, 2.889, 16.072], [1.189, 4.208, 16.076], [8.518, 8.914, 11.687], [2.605, 4.09, 5.463], [10.39, 8.672, 8.366], [2.442, 2.112, 12.788], [8.981, 6.334, 11.545], [8.516, 2.224, 10.817], [7.525, 10.101, 11.29], [9.742, 4.949, 11.209], [1.323, 4.971, 5.837], [8.034, 4.657, 5.56], [4.728, 7.453, 5.984], [4.507, 6.543, 8.437], [7.152, 0.854, 8.684], [3.943, 8.838, 6.28], [2.408, 6.933, 9.879], [4.949, 4.838, 6.285], [9.971, 4.767, 9.636], [9.481, 3.463, 7.384], [6.614, 1.457, 5.487], [8.233, 0.871, 7.465], [0.058, 4.29, 5.098], [7.379, 10.097, 9.66], [3.386, 3.354, 15.154], [3.644, 7.755, 9.106], [1.112, 4.947, 7.466], [1.286, 8.006, 5.818], [9.864, 1.733, 10.111], [1.539, 0.519, 10.875], [4.82, 10.1, 5.853], [6.773, 6.34, 7.251], [8.853, 3.628, 11.595], [10.06, 7.889, 9.737], [9.26, 3.594, 5.767], [5.319, 1.043, 6.343], [2.728, 2.965, 9.176], [4.624, 7.954, 12.806], [2.85, 1.265, 11.486], [9.29, 6.03, 7.448], [9.034, 8.709, 5.739], [0.013, 8.662, 5.09], [8.076, 6.075, 6.367], [2.578, 8.879, 5.43], [1.52, 6.485, 5.34], [8.101, 0.973, 5.842], [6.082, 9.859, 11.91], [2.228, 5.586, 10.848], [9.636, 7.819, 11.31], [0.412, 8.075, 12.257], [3.565, 8.89, 7.859], [4.25, 2.17, 5.947], [3.636, 10.444, 12.143], [8.064, 1.04, 11.842], [6.804, 6.298, 23.117], [9.956, 4.917, 18.832], [4.092, 6.536, 23.216], [4.508, 9.8, 19.619], [5.213, 2.797, 17.422], [7.895, 3.263, 17.454], [0.167, 2.703, 18.275], [4.208, 2.633, 23.256], [8.116, 1.184, 23.258], [2.62, 2.709, 17.644], [7.754, 4.881, 20.086], [9.214, 9.89, 19.452], [8.305, 0.968, 18.655], [6.873, 8.226, 22.43], [1.309, 4.492, 21.647], [5.17, 8.248, 23.649], [-0.111, 4.416, 23.236], [0.385, 10.012, 14.238], [8.344, 1.479, 15.588], [1.346, 4.557, 18.164], [7.823, 8.448, 19.076], [1.383, 1.112, 18.334], [8.111, 2.277, 20.908], [3.96, 5.892, 14.763], [9.466, 10.006, 23.052], [2.587, 7.54, 19.876], [4.185, 6.177, 19.211], [5.662, 6.106, 17.367], [8.872, 3.167, 19.18], [7.932, 8.984, 23.823], [8.219, 7.108, 21.285], [9.082, 6.035, 22.81], [5.599, 2.882, 21.823], [4.233, 2.814, 19.136], [2.622, 3.042, 22.174], [4.802, 6.323, 21.402], [0.992, 6.407, 14.369], [2.237, 5.948, 22.653], [2.886, 0.925, 23.416], [8.391, 9.939, 21.341], [6.294, 4.804, 21.668], [5.231, 7.935, 19.147], [2.836, 10.052, 18.391], [2.321, 4.774, 19.91], [10.165, 7.695, 23.296], [4.081, 9.862, 22.886], [6.736, 7.902, 17.459], [9.5, 10.138, 15.797], [4.539, 4.583, 23.731], [5.4, 0.943, 23.376], [7.927, 4.223, 22.715], [8.377, 6.682, 17.412], [-0.082, 8.153, 19.68], [8.937, 6.558, 19.462], [0.934, 6.52, 17.569], [9.293, 2.727, 22.593], [3.235, 5.554, 12.065], [0.114, 1.278, 23.203], [2.51, 8.597, 14.243], [4.926, 4.563, 16.246], [6.736, 1.043, 21.75], [1.542, 8.248, 18.322], [3.001, 8.071, 16.893], [2.785, 8.276, 23.112], [1.595, 1.146, 21.683], [5.094, 4.455, 19.846], [1.201, 7.753, 21.904], [5.706, 9.697, 21.483], [0.135, 2.894, 21.064], [-0.035, 6.066, 21.225], [0.743, 9.722, 22.019], [2.574, 1.824, 19.887], [4.085, 9.415, 16.558], [3.838, 10.812, 15.614], [9.794, 8.115, 15.217], [0.11, 9.924, 17.527], [8.079, 3.289, 15.66], [7.768, 9.492, 16.482], [6.77, 1.144, 17.231], [5.404, 1.167, 19.697], [2.329, 10.92, 14.192], [5.178, 8.342, 15.531], [9.987, 6.059, 15.966], [1.353, 1.5, 15.861], [5.423, 9.901, 17.653], [0.385, 10.981, 19.947], [3.582, 2.062, 10.268], [2.29, 4.812, 13.759], [6.456, 3.792, 15.226], [9.189, 4.375, 14.991], [3.413, 5.056, 17.693], [4.019, 7.591, 14.396], [0.699, 8.151, 14.013], [3.194, 10.168, 21.131]]}, "run_times": ["melt and quench of 2 cells with the learned potential PET-MAD, 64 runs (166 atoms): 2,081 to 5,269 s each on 4 vCPUs (AMD EPYC, Intel Xeon).", "r²SCAN relaxation, 128 runs (166 atoms): 111 to 739 s each on 16 vCPUs (AMD EPYC, Intel Xeon).", "HSE06 single point, 4 runs (166 atoms): 415 to 2,049 s each on 16 vCPUs (AMD EPYC, Intel Xeon)."]}